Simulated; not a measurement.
{"formula": "Ag2Au4Al", "space_group": "Cmmm", "property": "relaxed structure and formation energy", "method": {"name": "r²SCAN", "program": "dft", "known_error": "On alloys and other crystals with few anions or none in our tests, it missed measured formation enthalpies by 0.05 eV per atom and volumes by 1.5% on average. Its competing phases and elements may have used any of our builds. Put on one zero, their energies agreed within 0.13 meV per atom in nine of ten, but about one magnetic run in fifty ended in another state."}, "notes": ["A learned potential took the relaxation's first steps, and DFT finished it. No distortion of lower symmetry was looked for, except any that an order of spins or orbitals brings, so the crystal may be unstable against one.", "The values with spin–orbit coupling rest on a further run, with no atom moved. All the others leave it out.", "The hull is built from a list of measured and predicted phases of these elements, in the same method. Most of those were relaxed by a learned potential and then loosely by DFT, which in a few left the potential's cell as it was.", "In our tests the cohesive energies of 22 transition metals missed by 0.4 eV per atom on average, and a compound carries its elements' errors in proportion.", "The states at the Fermi level are averaged over about 0.1 eV.", "A label such as Au1 counts that element's sites, in the structure's order.", "The formation energy is relative to fcc Ag, fcc Au and fcc Al.", "Our list of phases has no other structure of this formula, so none was compared."], "structure": {"cell": {"a": 2.936, "b": 28.557, "c": 2.899}, "sites": [["Ag", "4i", 0, 0.2083, 0], ["Au", "4i", 0, 0.0605, 0], ["Au", "4j", 0, 0.3628, 0.5], ["Al", "2c", 0.5, 0, 0.5]], "relaxed_in": "r²SCAN", "before_relaxation": {"source": "a calculated one from the Alexandria database", "space_group": "Cmmm", "cell": {"a": 2.953, "b": 28.886, "c": 2.935}, "sites": [["Ag", "4i", 0, 0.208, 0], ["Au", "4i", 0, 0.0602, 0], ["Au", "4j", 0, 0.3632, 0.5], ["Al", "2c", 0.5, 0, 0.5]]}}, "values": {"formation_energy_eV_per_atom": -0.101, "energy_above_hull_meV_per_atom": 83, "cohesive_energy_eV_per_atom": 3.39, "band_gap_eV": 0.0, "states_at_fermi_level_per_eV_per_atom": 0.24, "unenhanced_sommerfeld_coefficient_mJ_per_K2_per_mol_of_atoms": 0.57, "density_g_per_cm3": 14.08, "volume_Å3_per_atom": 17.36, "magnetic_order": "none", "formation_energy_with_spin_orbit_eV_per_atom": -0.105, "band_gap_with_spin_orbit_eV": 0.0, "states_at_fermi_level_with_spin_orbit_per_eV_per_atom": 0.25, "dimensions_of_bonding": 3, "is_polar": false, "nearest_neighbours_Å": {"Au–Al": 2.69, "Ag–Ag": 2.8, "Ag–Au": 2.9}, "neighbours": {"Ag": "6 Ag (2 at 2.80, 2 at 2.90 and 2 at 2.94 Å) and 4 Au at 2.90 Å", "Au1": "4 Al at 2.69 Å and 8 Au (2 at 2.90, 2 at 2.94 and 4 at 3.01 Å)", "Au2": "4 Ag at 2.90 Å and 8 Au (2 at 2.90, 2 at 2.94 and 4 at 3.01 Å) [cuboctahedron]", "Al": "8 Au at 2.69 Å and 4 Al (2 at 2.90 and 2 at 2.94 Å) [cuboctahedron]"}, "lowest_mixture_of_other_formulas": [{"formula": "AgAu", "space_group": "P4/mmm", "share_of_atoms": 0.571, "formation_energy_eV_per_atom": -0.079, "structure_is_by_analogy": true}, {"formula": "Au7Al4", "space_group": "P2_1/m", "share_of_atoms": 0.286, "formation_energy_eV_per_atom": -0.349, "structure_is_from": "our own calculations"}, {"formula": "Au8Al3", "space_group": "R-3c", "share_of_atoms": 0.143, "formation_energy_eV_per_atom": -0.274, "structure_is_from": "the Materials Project"}], "energy_above_that_mixture_meV_per_atom": 83}, "notes_on_the_results": {"notes": ["No lower state came from starting with parallel spins."]}, "run_times": {"relaxation_and_ground_state": ["The learned potential PET-MAD, first guess at the structure, which DFT may not use (7 atoms): 9 s on 4 vCPUs (AMD EPYC).", "r²SCAN single point, 5 runs (7 atoms): from 6 s (72 k-points, spin-polarised) to 13 s (720 k-points) on 4 vCPUs (AMD EPYC), summing to 47 s.", "r²SCAN relaxation, 2 runs (7 atoms): 12 s (320 k-points, 7 steps) and 16 s (720 k-points, 5 steps) on 16 vCPUs (AMD EPYC).", "r²SCAN single point with band energies (7 atoms, 360 k-points, bands at 334 k-points): 12 s on 16 vCPUs (AMD EPYC).", "r²SCAN single point with density of states (7 atoms, 180 k-points, 1,440-point k-mesh for the density of states): 23 s on 4 vCPUs (AMD EPYC).", "r²SCAN+SOC single point with density of states (7 atoms, 180 k-points, 1,440-point k-mesh for the density of states): 24 s on 16 vCPUs (AMD EPYC).", "Together these used 22 vCPU-minutes."]}}